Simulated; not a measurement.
{"material": "amorphous As₆Se₈₇Te₇", "family": "infrared chalcogenide glasses", "design": {"base": "Se", "second": "Te", "second_percent": 7, "third": "As", "third_percent": 6, "fourth": null, "fourth_percent": 0}, "nominal_atomic_percent": {"As": 6.0, "Se": 87.0, "Te": 7.0}, "method": "One cell of this glass, which learned potentials quenched from the melt and DFT then relaxed. One cell's values scatter about the glass's. The melts were cooled under a load, which was chosen to bring six trial glasses near their measured densities. So fast a quench leaves more disorder than a real glass has, and the composition may really crystallise or unmix. VASP then calculated the cells in r²SCAN+rVV10 at one k-point, without spin. A cell counts as relaxed if no force is over 0.15 eV/Å. A learned potential proposes how the ions follow a strain or a field, and directions in which it slides are pinned. That can leave one cell's modulus a fifth too high. The moduli are Voigt's averages, an upper bound. Neighbours are counted within 0.4 Å of the sum of their covalent radii but not across four-membered rings, and their means are over the atoms. The mean bond length averages each kind of bond's median. The formation energy is from the elements' crystals and molecules, whose runs had their own cutoff and k-meshes, with no correction. The electrons' responses are plain r²SCAN's. The spectrum is of independent electrons on a finer mesh, with the empty bands raised by HSE06's shift. Tauc's line is fitted where α is 100,000 to 400,000 per cm. The index is at 1550 nm, from that spectrum alone. The index leaves out the defects' absorption, below the Tauc gap or under 0.25 eV in r²SCAN. A nearly gapless cell's index can be a fifth from the others'.", "check_against_measurements": {"summary": "Against measurements on chalcogenide films and glasses, this method's mean error, and its root-mean-square error in a change, were: density 3% low and 4% (32 cases, and 1 with no value); Young's modulus 14% low and 20% (32 cases); index 7% high and 11% (18 cases); dielectric constant κ 4% high and 24% (8 cases, and 2 with no value); Tauc gap 22% low and 29% (27 cases). Over amorphous materials of all sorts, they were 1% high and 2% for 50 bond lengths, and 1% high and 13% for 53 coordination numbers. Between like materials the Tauc gap did no better than predicting no change. There were too few cases to judge dielectric constant κ. No formation energy or thermal conductivity was compared.", "properties": {"density": {"bar": "met", "least_change_taken_as_resolved": "10%"}, "Young's modulus": {"bar": "missed, with an error in a change of 20%, against a bar of 13% and 44% for predicting no change", "least_change_taken_as_resolved": "22%"}, "refractive index": {"bar": "missed, with an error in a change of 11%, against a bar of 3.5% and 22% for predicting no change", "least_change_taken_as_resolved": "13%"}, "mean bond length": {"bar": "missed, with an error in a change of 2.7% among films, against a bar of 2% and 22% for predicting no change", "least_change_taken_as_resolved": "4%"}, "mean coordination number": {"bar": "missed, with an error in a change of 13% (15% among films), against a bar of 10% and 69% for predicting no change", "least_change_taken_as_resolved": "17%"}}, "failed": {"Tauc gap, between like materials": "an error in a change of 29%, against a bar of 9% and 24% for predicting no change"}}, "atoms_in_the_cell": {"As": 6, "Se": 87, "Te": 7}, "density_g_per_cm3": 4.285, "youngs_modulus_gpa": 9.736, "mean_coordination": 2.06, "mean_bond_length_angstrom": 2.393, "formation_energy_ev_per_atom": 0.074, "static_dielectric_constant": 8.51, "refractive_index": 2.69, "tauc_gap_ev": 1.4, "bulk_modulus_gpa": 10.016, "shear_modulus_gpa": 3.638, "electronic_dielectric_constant": 7.091, "hse06_gap_between_levels_at_gamma_ev": 1.837, "failures": [], "structure_from_the_learned_potential": {"cubic_cell_side_angstrom": 14.638, "positions_angstrom": {"As": [[13.36, 7.548, 7.739], [7.117, 9.756, 0.344], [9.369, 12.513, 1.951], [8.43, 7.459, 12.388], [2.55, 13.233, 1.044], [0.911, 5.398, 9.159]], "Se": [[14.486, 7.466, 9.89], [10.092, 12.902, 14.328], [1.799, 6.692, 5.702], [14.258, 3.852, 1.344], [2.622, 8.963, 13.812], [12.431, 3.237, 9.436], [12.772, 8.194, 4.438], [5.781, 6.53, 6.21], [13.675, 7.541, 1.107], [4.223, 4.058, 12.208], [10.277, 4.866, 1.829], [13.698, 1.762, 7.977], [6.762, 3.197, 5.261], [10.438, 2.012, 14.24], [13.959, 11.814, 14.586], [3.173, 1.907, 7.142], [6.974, 1.117, 14.092], [6.176, 11.938, 0.059], [8.99, 3.255, 5.856], [9.967, 12.648, 10.619], [2.753, 6.273, 7.802], [3.376, 9.358, 4.55], [6.517, 6.522, 13.544], [11.455, 10.063, 4.082], [4.697, 13.218, 11.129], [3.952, 3.985, 9.928], [9.687, 12.008, 6.924], [13.425, 8.058, 13.389], [0.695, 6.009, 1.444], [2.008, 11.043, 1.797], [3.378, 11.315, 11.102], [12.954, 10.746, 9.241], [4.655, 0.7, 14.357], [9.085, 10.165, 1.651], [6.867, 6.999, 2.712], [0.88, 2.484, 14.563], [9.456, 2.686, 1.674], [12.781, 13.586, 3.686], [12.033, 4.812, 3.393], [6.098, 12.058, 8.084], [9.302, 10.465, 11.267], [8.662, 2.317, 9.468], [8.491, 14.097, 11.738], [11.44, 0.592, 4.755], [7.367, 3.053, 12.883], [3.648, 11.405, 3.529], [1.684, 4.562, 4.746], [7.061, 13.209, 1.846], [11.077, 7.4, 8.496], [2.02, 7.26, 12.249], [5.87, 6.937, 10.031], [6.463, 10.317, 6.556], [2.486, 2.129, 9.364], [7.231, 0.559, 10.083], [14.171, 10.52, 11.211], [6.76, 11.54, 4.553], [6.747, 1.538, 3.49], [3.752, 4.912, 3.542], [5.584, 8.828, 1.989], [9.53, 1.559, 7.421], [13.943, 0.297, 2.15], [9.921, 7.229, 14.263], [11.594, 0.066, 0.038], [11.673, 1.611, 10.969], [3.771, 3.22, 1.993], [4.434, 9.832, 12.664], [2.347, 5.148, 13.203], [11.446, 6.318, 5.108], [11.395, 9.061, 13.929], [4.437, 1.349, 3.308], [4.056, 12.872, 7.131], [6.102, 9.268, 9.555], [9.096, 5.491, 11.119], [1.045, 13.351, 13.881], [1.009, 13.374, 8.565], [7.461, 4.692, 0.002], [0.278, 2.791, 12.291], [12.722, 11.8, 12.647], [1.543, 0.042, 2.806], [8.42, 9.495, 9.331], [4.996, 0.454, 6.96], [7.496, 7.552, 4.881], [13.847, 5.184, 7.457], [11.782, 11.54, 5.983], [3.704, 0.429, 12.226], [0.373, 11.49, 5.409], [13.831, 0.841, 11.567]], "Te": [[13.104, 13.296, 8.743], [1.259, 13.831, 6.054], [11.485, 6.308, 10.788], [1.936, 9.955, 6.64], [12.983, 2.4, 5.612], [8.272, 13.465, 5.401], [7.21, 5.824, 8.203]]}}, "structure_relaxed_by_dft": {"cubic_cell_side_angstrom": 14.709, "positions_angstrom": {"As": [[13.565, 7.752, 7.89], [7.206, 9.815, 0.471], [9.382, 12.652, 1.945], [8.633, 7.492, 12.614], [2.548, 13.396, 1.034], [0.786, 5.228, 9.045]], "Se": [[14.666, 7.316, 10.035], [9.926, 12.872, 14.31], [1.836, 6.886, 5.818], [13.239, 4.107, 0.397], [2.72, 8.727, 14.029], [12.474, 3.237, 9.273], [12.828, 7.854, 4.818], [5.79, 6.56, 6.366], [14.233, 7.656, 1.157], [4.443, 3.996, 12.198], [9.957, 4.425, 2.097], [13.874, 1.904, 7.838], [6.805, 3.533, 5.086], [10.623, 1.822, 14.362], [14.135, 11.925, 14.467], [3.27, 2.04, 7.095], [7.083, 1.214, 14.353], [6.253, 12.007, 0.146], [9.018, 3.363, 5.772], [9.965, 12.902, 10.652], [2.754, 6.096, 7.834], [3.566, 9.527, 4.517], [6.567, 6.572, 13.496], [11.851, 9.845, 4.05], [4.791, 13.077, 11.366], [4.008, 3.998, 9.935], [9.796, 11.667, 6.865], [13.457, 8.201, 13.658], [0.391, 5.549, 0.975], [2.037, 11.178, 1.738], [3.315, 11.28, 11.448], [12.927, 10.864, 9.151], [4.761, 0.765, 14.464], [9.036, 10.28, 1.961], [7.207, 7.124, 3.008], [14.696, 2.379, 14.559], [9.886, 2.129, 1.94], [12.889, 13.43, 3.706], [12.034, 4.898, 3.171], [6.19, 12.331, 8.279], [9.43, 10.747, 11.441], [8.661, 2.466, 9.397], [8.439, 14.369, 11.726], [11.535, 0.292, 4.936], [7.545, 3.177, 13.226], [3.784, 11.532, 3.409], [1.487, 4.972, 4.527], [7.047, 13.273, 1.955], [11.277, 7.79, 8.639], [2.032, 7.011, 12.534], [5.836, 7.224, 10.252], [6.366, 10.472, 6.827], [2.675, 2.057, 9.341], [7.184, 0.775, 10.083], [14.105, 10.377, 11.109], [6.688, 11.51, 4.731], [6.694, 1.899, 3.304], [3.56, 5.207, 3.311], [5.702, 8.641, 2.019], [9.375, 1.621, 7.318], [13.925, 0.126, 2.152], [10.005, 7.099, 14.557], [11.66, 14.468, 14.55], [11.741, 1.567, 10.796], [3.607, 3.371, 1.93], [4.473, 9.679, 12.819], [2.558, 4.891, 13.373], [11.252, 6.133, 5.054], [11.389, 9.01, 14.381], [4.386, 1.6, 3.339], [4.204, 13.207, 7.266], [6.177, 9.568, 9.861], [9.251, 5.597, 11.216], [1.087, 13.607, 13.897], [1.101, 13.518, 8.52], [7.196, 4.86, 0.211], [0.343, 2.582, 12.229], [12.874, 11.842, 12.575], [1.48, 0.144, 2.759], [8.492, 9.693, 9.562], [5.137, 0.643, 6.783], [7.488, 7.817, 5.208], [13.796, 5.358, 7.342], [11.92, 11.324, 5.916], [3.949, 0.374, 12.296], [0.494, 11.586, 5.373], [13.897, 0.746, 11.382]], "Te": [[13.267, 13.383, 8.717], [1.321, 13.942, 5.995], [11.639, 6.396, 10.8], [2.176, 10.18, 6.618], [12.98, 2.266, 5.482], [8.441, 13.258, 5.418], [7.172, 6.055, 8.456]]}}, "run_times": ["melt and quench on a learned NEP in LAMMPS, and an anneal on PET-MAD-S 1.6, 6 runs (100 atoms): 820 to 1,856 s each on 4 vCPUs (AMD EPYC).", "r²SCAN+rVV10 relaxation in VASP, 6 runs (100 atoms): 919 to 2,633 s each on 16 vCPUs (AMD EPYC, Intel Xeon).", "r²SCAN response to a field in VASP, 3 runs (100 atoms): 1,684 to 4,826 s each on 16 vCPUs (AMD EPYC).", "r²SCAN+rVV10 force constants in VASP, 3 runs (100 atoms): 561 to 683 s each on 16 vCPUs (AMD EPYC, Intel Xeon).", "r²SCAN+rVV10 elastic constants in VASP, 5 runs (100 atoms): 1,098 to 1,477 s each on 16 vCPUs (AMD EPYC, Intel Xeon).", "HSE06 levels in VASP, 4 runs (100 atoms): 206 to 765 s each on 16 vCPUs (AMD EPYC).", "r²SCAN optical spectrum in VASP, 4 runs (100 atoms): 385 to 1,352 s each on 16 vCPUs (AMD EPYC, Intel Xeon).", "r²SCAN response to a field in VASP, with no result: 164 s on 16 vCPUs (AMD EPYC).", "r²SCAN+rVV10 elastic constants in VASP, with no result: 1,320 s on 16 vCPUs (AMD EPYC)."]}